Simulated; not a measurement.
{"formula": "Ca3Si8P14", "space_group": "P2_1/c", "property": "point defect", "of": {"defect": "interstitial H"}, "method": {"name": "HSE06 supercell at one k-point, with the atoms held where r²SCAN left them after a search in PBEsol, and corrected for its size", "program": "VASP 6.6.1, with our DFT code for the band gap and the permittivities, and pydefect 0.10.1 for the correction", "known_error": "Hydrogen's levels were 0.09 eV from measured ones on average in eight semiconductors."}, "notes": ["Charges from +1 to −1 were calculated, in a supercell of 100 atoms whose images lie 12.5 Å apart. There, at one mean-value k-point, away from Γ, VASP relaxed 13 defect structures with PBEsol, and then, with r²SCAN, the best at each charge that the defect held. A relaxation stops, often at its first step in the second functional, once it is predicted to gain under 4 meV more in the first or 8 meV in the second, and that gain is counted. One that runs out of steps may have up to 50 meV left. The size correction (after Kumagai and Oba) uses a static permittivity of 13.0 to 14.6 by axis.", "Only its likeliest places were calculated, so a lower one may have been missed. Only the nearest neighbours are listed, so longer bonds may be left out.", "The remaining notes are on the crystal's structure and ground state.", "The gap in r²SCAN is typically 20 to 30% too narrow, by our tests."], "values": {"host_band_gap_eV": 1.53, "stable_charges": [1, -1], "transition_levels": [{"charges": "+1/-1", "above_valence_band_eV": 1.07, "below_conduction_band_eV": 0.45}]}, "structure": {"cell": {"a": 12.176, "b": 13.566, "c": 6.248, "beta": 90.85}, "sites": [["Ca", "2a", 0, 0, 0], ["Ca", "4e", 0.3322, 0.1542, 0.8254], ["Si", "4e", 0.0834, 0.1872, 0.4632], ["Si", "4e", 0.111, 0.6859, 0.0417], ["Si", "4e", 0.3476, 0.5467, 0.8833], ["Si", "4e", 0.3499, 0.6879, 0.3829], ["P", "4e", 0.141, 0.0537, 0.6422], ["P", "4e", 0.1458, 0.1786, 0.129], ["P", "4e", 0.1628, 0.5471, 0.8732], ["P", "4e", 0.167, 0.6736, 0.3871], ["P", "4e", 0.4088, 0.1031, 0.2876], ["P", "4e", 0.4174, 0.5535, 0.2241], ["P", "4e", 0.4244, 0.6795, 0.7165]], "relaxed_in": "r²SCAN", "starting_structure": "a calculated one from the Materials Project"}, "ground_state": {"method": "r²SCAN", "program": "our DFT code", "energy_above_hull_meV_per_atom": 0, "magnetic_order": "none"}, "notes_on_the_results": {"notes": ["VASP then ran HSE06 on three of the defect's structures and on the perfect cell, with the atoms held. Those are the states that were stable in r²SCAN or might become so, and the hybrid hasn't tested any other charge. The valence-band top is the perfect cell's highest level, moved by r²SCAN's step from its k-point to the true top, and the gap of 1.5 eV is HSE06's by our DFT code.", "As the Fermi level rises through the gap, the defect's charge goes from +1 to −1. (+1/−1) lies 1.07 eV above the valence-band top and 0.45 eV below the conduction-band bottom. It takes more than one electron at once (negative U), and there the charge 0 lies 0.38 eV higher by a hydrogen-like estimate.", "Counting from the valence-band top, the study from r²SCAN's energies, in the same gap, has (+1/−1) at 1.04 eV.", "At a charge of +1, it has 1 P at 1.44 Å. At a charge of −1, it has 1 Si at 1.55 Å."]}, "run_times": {"this_property": ["Our DFT code, r²SCAN single point (50 atoms, 12 k-points): 9 s on 16 vCPUs (AMD EPYC).", "Our DFT code, HSE06 single point with band energies (50 atoms, 6 k-points, bands at 4 k-points): 3.7 min on 32 vCPUs (AMD EPYC).", "Our DFT code, r²SCAN single point with band energies (50 atoms, 45 k-points, bands at 4 k-points): 20 s on 16 vCPUs (AMD EPYC).", "Our DFT code, r²SCAN DFPT Γ-point phonons, permittivity and Born charges with their ground state (50 atoms, 20 k-points, further k-points of its own for the field's response): 7.1 min on 16 vCPUs (AMD EPYC).", "pydefect, finite-size charge corrections, 15 runs: 2 to 3 s each on 4 vCPUs, summing to 35 s.", "Its runs, timed or not, include those on the perfect crystal, and the semilocal search for the defect's structures."]}}